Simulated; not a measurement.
{"formula": "ZnS", "space_group": "P3m1", "property": "Bader charges", "method": {"name": "r²SCAN, with Bader's analysis of the density", "program": "our DFT code", "known_error": "In our tests on over 100 crystals, our DFT code's and VASP's mean charges of an element differed by 0.01 e in the median, and by about 0.3 e at most, in perchlorates, where our DFT code's match a calculation with all the electrons."}, "notes": ["A Bader charge is not an oxidation state: in a salt it's usually smaller, and in an alloy it also counts how the atoms share the space.", "Our own script averages the atoms' charges, and gives any maximum of the density on a bond between two like atoms of a non-metal or metalloid to those atoms.", "The remaining notes are on the crystal's structure and ground state.", "The gap in r²SCAN is typically 20 to 30% too narrow, by our tests."], "values": {"mean_charges_e": {"Zn": 0.97, "S": -0.97}, "mean_basin_volumes_Å3": {"Zn": 13.1, "S": 26.1}}, "structure": {"cell": {"a": 3.809, "c": 43.622}, "sites": [["Zn", "1a", 0, 0, 0], ["Zn", "1a", 0, 0, 0.143], ["Zn", "1a", 0, 0, 0.2861], ["Zn", "1a", 0, 0, 0.5003], ["Zn", "1a", 0, 0, 0.7144], ["Zn", "1b", "1/3", "2/3", 0.0714], ["Zn", "1b", "1/3", "2/3", 0.2145], ["Zn", "1b", "1/3", "2/3", 0.3575], ["Zn", "1b", "1/3", "2/3", 0.6431], ["Zn", "1b", "1/3", "2/3", 0.8572], ["Zn", "1c", "2/3", "1/3", 0.4289], ["Zn", "1c", "2/3", "1/3", 0.5718], ["Zn", "1c", "2/3", "1/3", 0.7858], ["Zn", "1c", "2/3", "1/3", 0.9287], ["S", "1a", 0, 0, 0.0535], ["S", "1a", 0, 0, 0.1966], ["S", "1a", 0, 0, 0.3397], ["S", "1a", 0, 0, 0.5539], ["S", "1a", 0, 0, 0.7679], ["S", "1b", "1/3", "2/3", 0.125], ["S", "1b", "1/3", "2/3", 0.2681], ["S", "1b", "1/3", "2/3", 0.411], ["S", "1b", "1/3", "2/3", 0.6966], ["S", "1b", "1/3", "2/3", 0.9108], ["S", "1c", "2/3", "1/3", 0.4823], ["S", "1c", "2/3", "1/3", 0.6253], ["S", "1c", "2/3", "1/3", 0.8393], ["S", "1c", "2/3", "1/3", 0.9822]], "relaxed_in": "r²SCAN", "starting_structure": "a calculated one from the Materials Project"}, "ground_state": {"method": "r²SCAN", "program": "our DFT code", "energy_above_hull_meV_per_atom": 0, "magnetic_order": "none"}, "run_times": {"this_property": ["Our DFT code, r²SCAN single point with Bader charges (28 atoms, 100 k-points): 14 s on 16 vCPUs (AMD EPYC)."]}}